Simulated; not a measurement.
{"formula": "YGe3", "space_group": "Cmcm", "property": "core-level shift in X-ray photoemission", "of": {"line": "Y 3d", "reference": "yttrium, in space group 194"}, "method": {"name": "r²SCAN without spin–orbit coupling, with a core electron lifted to the Fermi level on one atom in a supercell of 72 atoms, and the valence electrons relaxed (ΔSCF). Our own script subtracts the reference crystal's result", "program": "VASP 6.6.1", "known_error": "In our tests on 43 lines of metals it missed the measured shifts by 0.3 eV on average, and Pd's and Pt's in intermetallics were about 0.6 too high."}, "notes": ["A positive shift is a higher binding energy than the reference's. The initial-state part is from the level's depth in the ground state, and the screening part is positive where the hole is screened less well than in the reference. Satellites, vibrations and surfaces are left out.", "The level's depth is from the crystal's own cell, and the screening part from two runs of the supercell with the same settings, with the hole and without. There the hole's atom is a species of its own, and the others may have softer PAW files.", "The reference was calculated at its measured structure."], "structure": {"cell": {"a": 4.016, "b": 21.129, "c": 3.896}, "sites": [["Y", "4c", 0, 0.0838, 0.25], ["Ge", "4c", 0, 0.4623, 0.25], ["Ge", "4c", 0, 0.6904, 0.25], ["Ge", "4c", 0, 0.8074, 0.25]], "relaxed_in": "r²SCAN", "starting_structure": "a calculated one from the Materials Project"}, "values": {"binding_energy_from_the_fermi_level_eV": 155.85, "binding_energy_shift_eV": 0.05, "initial_state_part_eV": -0.29, "screening_part_eV": 0.34, "counted_from": "the Fermi level", "reference_counted_from": "the Fermi level"}, "ground_state": {"method": "r²SCAN", "program": "our DFT code", "energy_above_hull_meV_per_atom": 43, "magnetic_order": "none"}, "run_times": {"this_property": ["VASP, r²SCAN ground state with its core levels, 2 runs: 54 s (2 atoms, 3,888 k-points) and 2.2 min (8 atoms, 528 k-points) on 16 vCPUs.", "VASP, r²SCAN ΔSCF core-level binding energy from a ground state and a core-hole run, 2 runs: 9.4 min (36 atoms, 3×3×3 k-mesh) and 16 min (72 atoms, 16 k-points) on 16 vCPUs (AMD EPYC).", "Together these used 7.5 vCPU-hours.", "Its runs, timed or not, include those on its reference."]}}